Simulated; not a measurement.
{"formula": "Zr4CuC2S", "space_group": "P-6m2", "property": "magnetic moments under pressure", "method": {"name": "r²SCAN, from cells of slightly less and more volume with the shape and atoms relaxed, at 0 K", "program": "dft", "known_error": "In our tests of r²SCAN on three strongly magnetic metals, the net moment's fall with pressure was within 12% of the measured one in two of them, but three times too small in YFe₂, and in 29 crystals whose d ln m/d ln V was 1 or more, another meta-GGA found no magnetic order in half, and typically differed by a factor of two in the rest."}, "caution": "Some of these results are doubtful; see the notes after them.", "values": {"log_moment_slope_with_log_volume": null, "hydrostatic_bulk_modulus_GPa": 138}, "structure": {"cell": {"a": 3.378, "c": 12.795}, "sites": [["Zr", "2g", 0, 0, 0.3571], ["Zr", "2h", "1/3", "2/3", 0.1603], ["Cu", "1a", 0, 0, 0], ["C", "2i", "2/3", "1/3", 0.2592], ["S", "1d", "1/3", "2/3", 0.5]], "relaxed_in": "r²SCAN", "starting_structure": "a calculated one from the Open Quantum Materials Database"}, "ground_state": {"method": "r²SCAN", "program": "dft", "energy_above_hull_meV_per_atom": 94, "magnetic_order": "ferromagnetic", "kind_of_order_is_decided_in_this_method": false}, "notes_on_the_results": {"notes": ["With 2% less and more volume (steps of 0.02 in ln V), and the shape and atoms relaxed, in the same magnetic order, the pressure changes by +2.87 and −2.67 GPa, which is a bulk modulus of 138 GPa. Each 1% of volume changes a by 0.28% and c by 0.45%.", "The integral of the spin density's size, which is 0.09 μB per atom, changes by −18.27% when squeezed and by +10.86% when stretched. Those make no single slope, as where the spin state changes. The squeezed side alone gives a d ln m/d ln V of 9.13 and the stretched side 5.43, and neither counts as a result.", "Its elastic constants didn't settle whether the structure is mechanically stable, and these results are for it with its symmetry kept.", "The remaining notes are on the crystal's structure and ground state.", "The magnetic order is undecided, since no order with opposed spins was tried. DFT often gives a metal weak moments that the real one lacks, so this one's may not be real."]}, "run_times": {"this_property": ["r²SCAN relaxation in a fixed cell, 5 runs (8 atoms, 900 k-points, spin-polarised): from 8 s (1 step) to 45 s (3 steps) on 16 vCPUs, summing to 2.6 min."]}}